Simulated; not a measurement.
{"material": "amorphous Si₉₄H₆ at 2.192 g/cm³", "family": "covalent amorphous films", "design": {"base": "Si", "second": "H", "second_percent": 6, "third": null, "third_percent": 0, "fourth": null, "fourth_percent": 0, "packing": 95}, "nominal_atomic_percent": {"H": 6.0, "Si": 94.0}, "method": "One cell of this glass, which learned potentials quenched from the melt and DFT then relaxed. One cell's values scatter about the glass's. Springs hindered gas molecules from forming while it was hot, and where there is Si they also hinder any O from bonding to C or H. The density is an input. So fast a quench leaves far more dangling bonds than a real film has, and the composition may really crystallise or unmix. VASP then calculated the cells in r²SCAN+rVV10 at one k-point, without spin. A cell counts as relaxed if no force is over 0.15 eV/Å. A learned potential proposes how the ions follow a strain or a field, and directions in which it slides are pinned. That can leave one cell's modulus a fifth too high. The moduli are Voigt's averages, an upper bound. Neighbours are counted within 0.4 Å of the sum of their covalent radii but not across four-membered rings, and their means are over the atoms other than hydrogen. The mean bond length averages each kind of bond's median, and leaves out bonds to hydrogen. The formation energy is from the elements' crystals and molecules, whose runs had their own cutoff and k-meshes, with no correction. The electrons' responses are plain r²SCAN's. The spectrum is of independent electrons on a finer mesh, with the empty bands raised by HSE06's shift. The index is at 633 nm, from ε∞ in a finite field, with that spectrum's dispersion. A defect's absorption can pull a cell's index below √ε∞.", "check_against_measurements": {"summary": "Against measurements on deposited films, at their measured densities, this method's mean error, and its root-mean-square error in a change, were: Young's modulus 15% high and 31% (9 cases, and 4 with no value); index 31% high and 76% (10 cases, and 7 with no value); dielectric constant κ 4% low and 23% (13 cases, and 1 with no value). Over amorphous materials of all sorts, they were 1% high and 2% for 50 bond lengths, and 1% high and 13% for 53 coordination numbers. The index did no better than predicting no change. No formation energy or thermal conductivity was compared.", "properties": {"Young's modulus": {"bar": "missed, with an error in a change of 31%, against a bar of 22% and 143% for predicting no change", "least_change_taken_as_resolved": "37%"}, "dielectric constant κ": {"bar": "missed, with an error in a change of 23%, against a bar of 15% and 40% for predicting no change", "least_change_taken_as_resolved": "27%"}, "mean bond length": {"bar": "missed, with an error in a change of 2.7% among films, against a bar of 2% and 22% for predicting no change", "least_change_taken_as_resolved": "4%"}, "mean coordination number": {"bar": "missed, with an error in a change of 13% (15% among films), against a bar of 10% and 69% for predicting no change", "least_change_taken_as_resolved": "17%"}}, "failed": {"refractive index": "an error in a change of 76%, against a bar of 3.5% and 18% for predicting no change"}}, "atoms_in_the_cell": {"H": 6, "Si": 96}, "density_g_per_cm3": 2.192, "youngs_modulus_gpa": 102.949, "mean_coordination": 3.917, "mean_bond_length_angstrom": 2.378, "formation_energy_ev_per_atom": 0.293, "pressure_gpa": -2.078, "bulk_modulus_gpa": 58.984, "shear_modulus_gpa": 42.573, "failures": [], "structure_from_the_learned_potential": {"cubic_cell_side_angstrom": 12.697, "positions_angstrom": {"H": [[12.676, 10.077, 11.124], [0.443, 7.982, 10.312], [12.604, 10.447, 0.635], [4.715, 11.431, 12.289], [0.861, 8.125, 1.875], [1.891, 8.168, 4.878]], "Si": [[10.271, 6.472, 11.432], [2.127, 10.862, 2.404], [0.7, 1.685, 4.737], [10.122, 6.167, 2.799], [8.815, 6.208, 5.874], [9.819, 10.315, 9.79], [6.813, 12.075, 3.212], [9.912, 1.328, 11.129], [1.478, 5.495, 12.628], [9.597, 2.465, 2.192], [4.807, 5.832, 10.503], [9.059, 7.78, 4.097], [11.913, 6.668, 8.268], [6.144, 8.805, 10.39], [3.357, 1.324, 0.399], [3.312, 4.622, 7.83], [11.757, 2.752, 1.306], [2.711, 6.639, 10.97], [11.923, 5.87, 4.467], [10.068, 0.852, 3.89], [10.332, 9.72, 3.614], [8.504, 4.681, 8.92], [6.582, 6.902, 11.57], [1.641, 12.447, 0.538], [3.128, 9.003, 11.432], [9.675, 11.896, 8.018], [7.68, 2.468, 5.995], [12.195, 1.702, 6.766], [4.456, 4.273, 2.478], [10.831, 4.552, 8.25], [8.499, 6.892, 8.093], [6.01, 10.078, 2.099], [1.147, 5.482, 9.229], [0.787, 12.521, 10.928], [0.236, 7.544, 0.643], [11.844, 7.543, 6.115], [3.057, 11.16, 4.786], [11.327, 11.232, 0.52], [11.644, 2.949, 11.659], [3.158, 2.337, 2.502], [6.907, 8.107, 3.063], [10.612, 7.449, 0.837], [4.731, 2.742, 8.642], [11.144, 11.929, 11.03], [3.234, 10.129, 9.303], [8.417, 0.953, 9.297], [5.146, 11.431, 8.715], [0.05, 3.18, 8.574], [5.323, 0.108, 12.292], [6.526, 4.589, 1.458], [8.901, 11.504, 4.17], [6.98, 3.491, 12.164], [3.739, 0.537, 8.1], [8.459, 1.784, 0.232], [4.356, 9.331, 5.722], [8.244, 5.246, 11.162], [2.643, 3.179, 11.799], [8.433, 4.416, 2.873], [0.869, 3.114, 2.838], [10.581, 4.561, 5.876], [6.479, 8.036, 8.204], [4.56, 6.607, 8.25], [7.173, 0.041, 1.019], [6.167, 6.875, 1.178], [0.883, 10.743, 5.805], [2.639, 5.708, 1.987], [6.511, 0.461, 5.351], [5.007, 5.188, 4.593], [1.714, 11.966, 8.857], [3.027, 4.292, 5.503], [12.661, 10.464, 3.693], [12.246, 5.134, 11.144], [10.248, 7.89, 9.471], [0.847, 2.152, 10.594], [1.388, 5.132, 3.881], [3.163, 8.441, 7.625], [7.72, 10.399, 10.947], [7.298, 4.584, 4.986], [7.774, 10.513, 0.584], [12.25, 0.043, 3.602], [6.633, 12.367, 10.284], [10.057, 2.252, 5.763], [4.829, 3.52, 10.855], [1.258, 8.47, 6.213], [4.169, 0.327, 5.8], [7.198, 2.765, 8.245], [9.826, 9.663, 1.337], [12.3, 0.498, 1.369], [2.993, 2.015, 4.806], [6.203, 10.075, 7.011], [4.958, 7.546, 4.234], [12.388, 12.114, 7.412], [0.77, 8.858, 11.482], [3.748, 9.601, 1.153], [7.987, 11.483, 6.319], [4.048, 7.511, 2.047]]}}, "structure_relaxed_by_dft": {"cubic_cell_side_angstrom": 12.697, "positions_angstrom": {"H": [[12.481, 9.885, 11.153], [0.526, 7.855, 10.389], [12.612, 10.474, 0.623], [4.696, 11.42, 12.214], [0.844, 8.095, 1.946], [1.962, 8.184, 4.901]], "Si": [[10.284, 6.488, 11.406], [2.141, 10.877, 2.402], [0.688, 1.664, 4.758], [10.08, 6.165, 2.764], [8.816, 6.236, 5.857], [9.829, 10.326, 9.782], [6.828, 12.063, 3.2], [9.921, 1.351, 11.128], [1.504, 5.46, 12.61], [9.571, 2.462, 2.203], [4.818, 5.853, 10.467], [9.048, 7.795, 4.075], [11.881, 6.644, 8.254], [6.198, 8.795, 10.357], [3.35, 1.304, 0.416], [3.422, 4.587, 7.785], [11.734, 2.754, 1.326], [2.729, 6.646, 10.973], [11.879, 5.854, 4.416], [10.062, 0.844, 3.9], [10.34, 9.732, 3.608], [8.463, 4.707, 8.923], [6.577, 6.921, 11.591], [1.624, 12.452, 0.542], [3.091, 9.036, 11.476], [9.662, 11.906, 8.011], [7.674, 2.48, 5.985], [12.201, 1.734, 6.783], [4.445, 4.252, 2.479], [10.776, 4.536, 8.258], [8.513, 6.91, 8.073], [6.013, 10.077, 2.08], [1.106, 5.474, 9.214], [0.791, 12.494, 10.936], [0.227, 7.526, 0.705], [11.93, 7.505, 6.1], [3.05, 11.181, 4.786], [11.323, 11.258, 0.523], [11.658, 2.956, 11.682], [3.123, 2.342, 2.497], [6.904, 8.106, 3.059], [10.593, 7.44, 0.83], [4.738, 2.706, 8.638], [11.135, 11.948, 11.033], [3.275, 10.119, 9.347], [8.439, 0.989, 9.291], [5.166, 11.441, 8.727], [0.044, 3.222, 8.592], [5.32, 0.091, 12.284], [6.507, 4.573, 1.469], [8.901, 11.493, 4.182], [6.978, 3.506, 12.165], [3.741, 0.522, 8.09], [8.459, 1.802, 0.219], [4.356, 9.356, 5.728], [8.251, 5.27, 11.167], [2.655, 3.163, 11.779], [8.414, 4.411, 2.872], [0.824, 3.105, 2.86], [10.557, 4.571, 5.871], [6.497, 8.052, 8.173], [4.601, 6.601, 8.214], [7.199, 0.043, 1.004], [6.14, 6.858, 1.196], [0.882, 10.765, 5.801], [2.642, 5.719, 1.996], [6.515, 0.477, 5.336], [5.001, 5.198, 4.595], [1.724, 11.953, 8.862], [3.016, 4.265, 5.485], [12.679, 10.447, 3.676], [12.253, 5.14, 11.148], [10.252, 7.915, 9.443], [0.845, 2.142, 10.589], [1.368, 5.138, 3.879], [3.188, 8.436, 7.67], [7.725, 10.423, 10.93], [7.294, 4.593, 4.982], [7.779, 10.507, 0.566], [12.245, 0.028, 3.614], [6.654, 12.397, 10.278], [10.067, 2.265, 5.76], [4.85, 3.551, 10.847], [1.313, 8.513, 6.227], [4.185, 0.328, 5.797], [7.203, 2.768, 8.244], [9.829, 9.667, 1.328], [12.29, 0.506, 1.394], [2.986, 1.988, 4.798], [6.214, 10.11, 7.004], [4.954, 7.556, 4.247], [12.391, 12.132, 7.421], [0.743, 8.814, 11.529], [3.753, 9.606, 1.159], [7.991, 11.514, 6.32], [4.03, 7.522, 2.062]]}}, "run_times": ["melt and quenches on learned NEPs in LAMMPS, and an anneal on PET-MAD-S 1.6, 6 runs (102 to 103 atoms): 4,016 to 4,955 s each on 4 vCPUs (AMD EPYC).", "r²SCAN+rVV10 relaxation in VASP, 6 runs (102 to 103 atoms): 247 to 619 s each on 16 vCPUs (AMD EPYC).", "r²SCAN response to a field in VASP, with no result, 3 runs: 35 to 88 s each on 16 vCPUs (AMD EPYC, Intel Xeon).", "r²SCAN+rVV10 elastic constants in VASP, 6 runs (102 to 103 atoms): 446 to 974 s each on 16 vCPUs (AMD EPYC, Intel Xeon).", "HSE06 levels in VASP, 4 runs (102 to 103 atoms): 62 to 459 s each on 16 vCPUs (AMD EPYC).", "r²SCAN optical spectrum in VASP, 4 runs (102 to 103 atoms): 207 to 531 s each on 16 vCPUs (AMD EPYC, Intel Xeon).", "r²SCAN response to a field in VASP (103 atoms): 1,248 s on 16 vCPUs (AMD EPYC).", "r²SCAN+rVV10 force constants in VASP (103 atoms): 535 s on 16 vCPUs (AMD EPYC)."]}